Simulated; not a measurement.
{"formula": "LaCu2Au10", "space_group": "Fmmm", "property": "Mössbauer parameters", "of": {"nucleus": "197Au"}, "method": {"name": "r²SCAN", "program": "dft", "known_error": "Those of linear gold(I) were 11 to 38% too small, and those of square-planar gold(III) up to 1.9 mm/s off, most of all where the measured one is near zero."}, "notes": ["Spin–orbit coupling is left out, which can move the gradients at and beside Au. In our tests it moved some heavy elements' by next to nothing, and Bi's in Bi₂Se₃ by over half."], "values": {"sites": {"Au1": {"isomer_shift_mm_per_s": null, "quadrupole_splitting_mm_per_s": -1.99, "Vzz_1e21_V_per_m2": -18.0, "asymmetry": 0.51, "Vzz_axis": "at 21° to its shortest bond (to Au)"}, "Au2": {"isomer_shift_mm_per_s": null, "quadrupole_splitting_mm_per_s": -1.97, "Vzz_1e21_V_per_m2": -18.6, "asymmetry": 0.11, "Vzz_axis": "at 32° to its shortest bond (to Cu)"}, "Au3": {"isomer_shift_mm_per_s": null, "quadrupole_splitting_mm_per_s": 1.91, "Vzz_1e21_V_per_m2": 17.3, "asymmetry": 0.53, "Vzz_axis": "towards a neighbouring Au"}}}, "structure": {"cell": {"a": 5.433, "b": 13.031, "c": 13.404}, "sites": [["La", "4a", 0, 0, 0], ["Cu", "8e", 0.25, 0.25, 0], ["Au", "8d", 0.25, 0, 0.25], ["Au", "16m", 0, 0.1123, 0.3962], ["Au", "16m", 0, 0.1787, 0.1628]], "relaxed_in": "r²SCAN", "starting_structure": "a calculated one from the Alexandria database"}, "ground_state": {"method": "r²SCAN", "program": "dft", "energy_above_hull_meV_per_atom": 9, "magnetic_order": "none"}, "notes_on_the_results": {"notes": ["The parameters are for atoms at rest. Velocities are for the γ ray of 77.3 keV. The splitting has the sign of eQVzz, for the ground level's tabulated quadrupole moment Q of +547 mb (Stone, IAEA, INDC(NDS)-0833, 2021). A site's number counts its element's sites in the structure's order.", "At Au1 the isomer shift comes out as +0.50 mm/s.", "At Au2 the isomer shift comes out as +1.46 mm/s.", "At Au3 the isomer shift comes out as +1.50 mm/s.", "By Löwdin's projections in the DFT code, Au1's d orbitals hold 9.73 electrons, and dxy + dx²−y² − (dxz + dyz)/2 − dz² is +0.03, with z along the axis of Vzz; Au2's d orbitals hold 9.73 electrons, and dxy + dx²−y² − (dxz + dyz)/2 − dz² is +0.02, with z along the axis of Vzz; Au3's d orbitals hold 9.77 electrons, and dxy + dx²−y² − (dxz + dyz)/2 − dz² is +0.03, with z along the axis of Vzz. These counts move charge from anions to cations, so they compare only between sites with like neighbours, and to about 0.03 electron. A positive imbalance makes Vzz more positive, but uneven p orbitals, which aren't counted, often outweigh it.", "The isomer shift is against a source in Pt, from the density at the nucleus by a straight line that is fitted to the measured shifts of 12 sites. It misses those by nearly a fifth of their range, so the shift isn't given as a value."]}, "run_times": {"this_property": ["r²SCAN single point with electric field gradients (13 atoms, 864 k-points): 2.2 min on 4 vCPUs (Intel Xeon).", "r²SCAN single point with electric field gradients on a coarser k-mesh as a check (13 atoms, 384 k-points): 1.8 min on 4 vCPUs (Intel Xeon).", "r²SCAN single point (13 atoms, 384 k-points): 23 s on 16 vCPUs (AMD EPYC).", "Together these used 22 vCPU-minutes."]}}